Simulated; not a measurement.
{"formula": "In3TeSe3", "space_group": "R-3", "property": "surface energy and work function", "of": {"face": "(1 1 -2 3)", "termination": "2 Se, with Se at 0.16 Å beneath it as cut"}, "method": {"name": "r²SCAN+rVV10 on a slab", "program": "dft", "known_error": "In our r²SCAN tests, work functions were 0.2 eV too low on average and up to 0.7 (37 faces of 16 crystals), and five elements' mean surface energies within 21% of measurement; compounds' are untested."}, "notes": ["The surface stress is rough: in our test on one face of a metal, it went from 0.8 to 1.9 N/m with the mesh and the thickness.", "Layers, chains or molecules can stay where the learned potential left them, with forces under the limit, so the outer atoms' moves are unsure.", "The cut breaks 4.8 In–Se (2.64 to 2.67 Å) and 3.2 In–Te (3.08 to 3.09 Å) bonds per nm², for the two new faces together.", "The slab is bare and stoichiometric. A learned potential (PET-OMat) chose its cut and starting positions, from which r²SCAN+rVV10 relaxed it, with its middle held. A reconstruction may have been missed, and no other thickness was tried.", "The values leave out spin–orbit coupling."], "caution": "Some of these results are doubtful; see the notes after them.", "structure": {"cell": {"a": 6.995, "c": 29.294}, "sites": [["In", "18f", 0.0003, 0.3521, 0.4285], ["Te", "6c", 0, 0, 0.1668], ["Se", "18f", 0.0008, 0.3174, 0.6149]], "relaxed_in": "r²SCAN+rVV10", "starting_structure": "a calculated one from the Alexandria database", "slab": {"atoms": 56, "thickness_A": 13.2, "surface_cell": {"a": 10.57, "b": 12.12, "gamma": 79.0}}}, "values": {"surface_energy_J_per_m2": 0.34, "work_function_eV": 5.18, "tensile_surface_stress_averaged_over_directions_N_per_m": 0.6, "outer_atoms_move_out_from_slab_middle_A": {"Se": 0.2}}, "ground_state": {"method": "r²SCAN+rVV10", "program": "dft", "energy_above_hull_meV_per_atom": 109, "magnetic_order": "none"}, "notes_on_the_results": {"notes": ["Relaxing forms new In–Se bonds of 2.78 Å in place of severed ones.", "It moves Se atoms by up to 2.5 Å, so the values are of a face that has rearranged, and may no longer end as it was cut."]}, "run_times": {"this_property": ["The learned potential PET-OMat, first guess at the structure, which DFT may not use (14 atoms): 13 s on 4 vCPUs (AMD EPYC).", "The learned potential PET-OMat, screening and relaxations of candidate slabs, 3 runs (at most 112 atoms): from 3.2 min (1 face) to 8.8 min (15 faces) on 16 vCPUs (AMD EPYC), summing to 16 min.", "r²SCAN+rVV10 relaxation in a fixed cell, 4 runs (cell with vacuum): from 30 s (28 atoms, 36 k-points, 4 steps) to 3.3 min (56 atoms, 12 k-points, 10 steps) on 16 vCPUs (AMD EPYC), summing to 8.6 min.", "r²SCAN+rVV10 single point, 7 runs: from 29 s (28 atoms, 64 k-points, cell with vacuum) to 2.6 min (42 atoms, 40 k-points, cell with vacuum) on 16 vCPUs (AMD EPYC), summing to 10 min.", "Together these used 9.2 vCPU-hours.", "These runs were for 4 cuts of its faces together."]}}